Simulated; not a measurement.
{"title": "A matched pair for the selective deposition of HfO₂: Hf(MeCp)₂Me(OMe), with SiMe₃(NMe₂) as the inhibitor, on Cu(111) and on HfO₂", "precursor": "Hf(MeCp)₂Me(OMe) [methoxo(methyl)bis(methylcyclopentadienyl)hafnium]", "inhibitor": "SiMe₃(NMe₂) [(dimethylamino)trimethylsilane]", "co-reactant": "H₂O [water]", "series": ["Selective deposition: each precursor, after SiMe₃(NMe₂) [(dimethylamino)trimethylsilane], on two surfaces. The first is bare Cu(111), and the second is amorphous HfO₂ with 6.7 OH per nm²", "Selective deposition: Hf(MeCp)₂Me(OMe) [methoxo(methyl)bis(methylcyclopentadienyl)hafnium], after each inhibitor, on two surfaces. The first is bare Cu(111), and the second is amorphous HfO₂ with 6.7 OH per nm²"], "method": "Plane-wave PAW DFT, on periodic slabs. Learned potentials quenched any glass and proposed the poses and paths, and r²SCAN+rVV10 refined the lowest, so it gives the structures, bond lengths and charges. The other functionals' energies are single points on those structures, with hybrids only where the slab has a gap. A lower pose or path may exist, and only a few sorts of first reaction were searched. On a layer those were up to three sorts at what is left of the surface, and one attack on the inhibitor.", "known_errors": "Such calculations failed our test of whether they predict a measured selectivity. A kinetic rule, which we fixed beforehand, turned their energies into a call of growth on one surface, on the other, or with no selectivity. It was right for 22 of 50 published cases (44%), where always saying “no selectivity” is right for 25. Of the 25 selective cases it got 6 and had 3 backwards, and it called 9 of the other 25 selective. Where all the functionals agreed it was right for 19 of 38. On 24 further cases it got 11, as does that same guess. This tests the slabs, the energies and that rule together, and says nothing of any one energy's accuracy. The simpler comparisons of rates that are given here weren't tested themselves, and neither they nor the methods' agreement should be read as a forecast of whether or where a film grows. Each surface is one small, ideal patch, which is taken to stay as it is. A rate is that of the most reactive site that was found, however scarce, so a face with few such sites can seem as reactive as one with many. Steps, grain boundaries, dirt, later reactions, the precursor's decomposition in the gas and the growth of nuclei are left out, so a ratio of first steps' rates isn't a film's selectivity. This method's transition states missed our check against measurements: r²SCAN+rVV10 put 18 of 19, mostly of small molecules on silicon and metals, lower against the gas than experiments do, and was off by 0.38 eV on average (76% of their mean size, or 3.7 decades in a rate at 250 °C), and rev-vdW-DF2 by 0.30 eV (59%). A second check judged r²SCAN+rVV10's mean errors by pass marks that we fixed beforehand. Its measurements are mostly of small molecules, and its desorptions mostly of weakly bound ones, near 200 K. The 55 free-energy barriers to desorption from metals were 22% off, mostly too high, which passes, but is no better than guessing one value for all (rev-vdW-DF2 was 30% off, mostly too low, and misses). Without Au and Ag r²SCAN+rVV10's error is 32%, which would miss. The 31 on bare oxides and graphite were 18% off, which passes (rev-vdW-DF2 was 29% off, and misses). The 20 prefactors of desorption were 1.5 decades off, mostly too high, which only just passes, but is no better than guessing one value for all. The 16 free-energy barriers to a first reaction on metals were 26% off, mostly too low, which misses (rev-vdW-DF2 was 26% off, mostly too low, and misses). The 14 free-energy barriers to a layer's decomposition on metals were 51% off, mostly too high, which misses, and is no better than guessing one value for all (rev-vdW-DF2 was 50% off, and misses). The worst was four times too high, in a perfect layer that left its fragments no free site, and 3 more layers gave no value. The 10 chances that a precursor reacts at a collision were 4.2 decades off, too high in 8, which misses, and is no better than guessing one value for all (rev-vdW-DF2 was 4.0 decades off, too high in 8, and misses). About half of those references are our estimates from the dose that saturates a face, whereas the calculation is for its best site. The 12 chances that H₂ or CH₄ reacts at a collision with a metal were 1.6 decades off, too high in 12, which passes (rev-vdW-DF2 was 1.0 decades off, too high in 10, and passes). The 43 full layers' densities were 27% off, which misses. On metals the outcome was right for 42 of 43 molecules that react on heating, and 18 of 27 that leave whole, which misses. Another 5 of its slowest cases hadn't ended. No rate was checked for a precursor of Mo, Ru or Hf, on a native oxide, or for any precursor on a layer.", "definitions": "Energies are electronic ones, in eV, with no zero-point term. A binding energy, a top and a reaction energy count from the surface and the molecule apart, and are negative where they lie lower. A reaction's top is its highest saddle, or what stands in for one, and its products may lie higher still. Its barrier is that top above the whole molecule's bound state, as it's given. No barrier was searched between that state and the gas or a path's start, so the desorption barrier is taken as the binding's size. A reaction's values are those of the site where its path was followed, and its product may lie lower at another. A table of the fastest reaction's rates takes each method's own fastest at each temperature. But on a layer each reaction's way in from the gas was followed too, and gives the top where it's the harder step. A layer's loss counts from the intact layer, with any co-reactant apart. It's that of one of the better-held molecules, so a weaker one may go sooner, and the last ones later. A method that has no value for it is given r²SCAN+rVV10's in the fates. Those and the uptakes are a freshly dosed layer's, before any co-reactant. A star marks what is bound to the surface, and ·H a molecule or ligand that has taken up a hydrogen.", "rates": {"about": "Rates are by transition-state theory, from each named method's energies on r²SCAN+rVV10's structures, with a value for each temperature. The spread is the range of the methods' logarithms. rev-vdW-DF2 and optB88-vdW are close kin, so their agreement shows little. Gases are ideal, with their translation, rigid rotation, symmetry number and spin. Calculated vibrations are r²SCAN+rVV10's harmonic ones, of the whole molecule and of the surface's light atoms that it engages. A small imaginary one counts as real, and any under 50 cm⁻¹ is raised to that. Estimated vibrations come from a rule of ours, which turns a gas's rigid motions into soft vibrations and is fitted to calculated ones, so their prefactors are only typical ones. On 919 calculated states, most of them outside that fit, it misses the free energy's thermal part by 12% on average (about 13-fold in a rate at 280 °C), and by far more with bulky ligands, so it's shifted to match a like calculated state where there is one. For a bulky precursor that is bonded or reacting on an insulator's layer, that shift instead comes from fits of ours to how tightly its structure is held, made on about 4,000 calculated states. With each face left out in turn, they miss those states' thermal part by 5% on average (about threefold in a rate at 250 °C). They're less sure in the most crowded states, and at a top that is no saddle. Every site is taken to cover 0.2 nm², to match the calculated one, to ignore its neighbours and to trap each molecule that strikes it while it's empty. Desorption follows from that by detailed balance. “At once” marks a constant over kT/h, about 10¹³ s⁻¹, where this theory fails and no spread is given. A reaction's rate is how fast an unreacted site is converted for good, if that were its only reaction. A product can fall back until its by-product leaves, or until a further step uses it up, which is assumed to take a second. Only the time that a site spends unreacted is counted, so a rate can exceed that step's. A layer's group that leaves as a molecule counts as lost only once it's in the gas. An H atom that splits off an arriving molecule on a metal is assumed not to return. The rate includes the wait for a molecule, so it can't exceed the collisions, and methods that all reach that limit may still differ on the barrier. Tunnelling, other conformers and a weakly bound molecule's free gliding are left out, so the spread isn't the whole error. These are single steps on an ideal face, and not rates of growth.", "celsius": [150, 250, 350], "pressures_Pa": {"precursor": 10, "inhibitor": 100, "co-reactant": 100}}, "surfaces": {"Cu(111)": {"is": "bare Cu(111)", "work_function_eV": {"r²SCAN+rVV10": 4.94}}, "HfO₂": {"is": "amorphous HfO₂ with 6.7 OH per nm²", "note": "This is one patch of 1.2 nm² of one glass, whose sites differ from each other and from other patches'.", "slab's_band_edges_from_the_vacuum_eV": {"r²SCAN+rVV10": {"highest_filled": -5.69, "lowest_empty": -1.4}, "HSE06-D3(BJ)": {"highest_filled": -6.39, "lowest_empty": -1.07}}}}, "precursor_on_the_clean_surfaces": {"Cu(111)": {"cell": "1.48 nm², 108 atoms before the gas, 3×3 k-points and 540 eV", "whole_molecule": {"held_by": "no bond or hydrogen bond, going by distances", "shortest_distances_Å": {"its H to the face's Cu": 1.98}, "bader_charge_of_the_bound_molecule_e": 0.03, "binding_energy_eV": {"r²SCAN+rVV10": -1.19, "rev-vdW-DF2": -0.87, "optB88-vdW": -1.08, "spread": "0.32 eV (27%)"}, "vibrations": "calculated", "desorption": {"log10_prefactor_per_second_at_250_C": 18.1, "log10_rate_constant_per_second": {"r²SCAN+rVV10": [4.6, 7.2, 9.0], "rev-vdW-DF2": [8.3, 10.2, 11.5], "optB88-vdW": [5.9, 8.3, 9.8], "spread": [3.7, 3.0, 2.5]}}}, "fastest_reaction_by_r²SCAN+rVV10_at_250_C": {"equation": "Hf(MeCp)₂Me(OMe) → C₁₄H₁₉HfO* + H*, by C–H scission", "doubts": ["Some of these results are doubtful; see the notes after them."], "sort": "scission of one of its C–H bonds", "lengths_at_its_top_Å": {"C–H, parting": 1.7}, "bader_charge_of_the_gas's_atoms_at_its_end_e": -0.62, "reaction_energy_eV": {"r²SCAN+rVV10": -1.23, "rev-vdW-DF2": -0.53, "optB88-vdW": -0.6, "spread": "0.70 eV (57%)"}, "vibrations": "calculated", "log10_prefactor_per_second_at_250_C": 10.9, "notes_on_the_results": {"doubts": ["By r²SCAN+rVV10 at 250 °C its H could return within a second, so its rate holds only if that H is carried off.", "Its reaction energy is that of a lower form of the product, to which no way was calculated."]}}, "other_reactions": [{"equation": "Hf(MeCp)₂Me(OMe) → Hf(MeCp)₂(OMe)* + Me*", "doubts": ["Some of these results are doubtful; see the notes after them."], "notes_on_the_results": {"doubts": ["Its top is a constrained structure, and no saddle.", "At 250 °C its product mostly falls back."]}}]}}, "inhibitor_on_the_clean_surfaces": {"Cu(111)": {"cell": "0.88 nm², 64 atoms before the gas, 4×4 k-points and 510 eV", "whole_molecule": {"held_by": "no bond or hydrogen bond, going by distances", "shortest_distances_Å": {"its N to the face's Cu": 2.36}, "its_most_stretched_bond": "Si–N, by 4%", "bader_charge_of_the_bound_molecule_e": 0.0, "binding_energy_eV": {"r²SCAN+rVV10": -0.93, "rev-vdW-DF2": -0.66, "optB88-vdW": -0.81, "spread": "0.27 eV (29%)"}, "vibrations": "calculated", "desorption": {"log10_prefactor_per_second_at_250_C": 18.0, "log10_rate_constant_per_second": {"r²SCAN+rVV10": [7.8, 9.7, 11.0], "rev-vdW-DF2": [11.0, 12.4, "at once"], "optB88-vdW": [9.2, 10.9, 12.0], "spread": [3.2, 2.7, null]}}}, "fastest_reaction_by_r²SCAN+rVV10_at_250_C": {"equation": "SiMe₃(NMe₂) → C₅H₁₄NSi* + H*, by C–H scission", "doubts": ["Some of these results are doubtful; see the notes after them."], "sort": "scission of one of its C–H bonds", "lengths_at_its_top_Å": {"C–H, parting": 2.1}, "bader_charge_of_the_gas's_atoms_at_its_end_e": -0.26, "barrier_eV": {"r²SCAN+rVV10": 0.96, "rev-vdW-DF2": 0.87, "optB88-vdW": 0.94, "spread": "0.09 eV (9%)"}, "top_eV": {"r²SCAN+rVV10": 0.03, "rev-vdW-DF2": 0.21, "optB88-vdW": 0.13, "spread": "0.18 eV"}, "reaction_energy_eV": {"r²SCAN+rVV10": -0.37, "rev-vdW-DF2": -0.09, "optB88-vdW": -0.17, "spread": "0.28 eV (76%)"}, "vibrations": "calculated", "log10_prefactor_per_second_at_250_C": 13.2, "notes_on_the_results": {"doubts": ["By r²SCAN+rVV10 at 250 °C its H could return within a second, so its rate holds only if that H is carried off."]}}, "log10_rate_of_the_fastest_reaction_per_site_per_second": {"r²SCAN+rVV10": [0.8, 0.7, 0.7], "rev-vdW-DF2": [-1.3, -1.0, -0.8], "optB88-vdW": [-0.3, -0.2, -0.1], "spread": [2.1, 1.7, 1.5]}, "other_reactions": [{"equation": "SiMe₃(NMe₂) → SiMe₃* + NMe₂*", "r²SCAN+rVV10": {"top_eV": 0.87, "reaction_energy_eV": -0.45}}]}, "HfO₂": {"cell": "1.19 nm², 105 atoms before the gas, 1×1 k-points and 540 eV", "whole_molecule": {"held_by": "1 bond between its N and the face's Hf", "shortest_distances_Å": {"its N to the face's Hf": 2.73}, "its_most_stretched_bond": "Si–N, by 4%", "bader_charge_of_the_bound_molecule_e": 0.02, "binding_energy_eV": {"r²SCAN+rVV10": -1.17, "rev-vdW-DF2": -0.89, "optB88-vdW": -1.18, "HSE06-D3(BJ)": -1.27, "ωB97M-V": -1.31, "spread": "0.42 eV (36%)"}, "vibrations": "calculated", "desorption": {"log10_prefactor_per_second_at_250_C": 19.3, "log10_rate_constant_per_second": {"r²SCAN+rVV10": [6.9, 9.3, 10.9], "rev-vdW-DF2": [10.4, 12.1, "at once"], "optB88-vdW": [6.9, 9.3, 10.9], "HSE06-D3(BJ)": [5.8, 8.4, 10.1], "ωB97M-V": [5.3, 8.0, 9.8], "spread": [5.1, 4.1, null]}}}, "fastest_reaction_by_r²SCAN+rVV10_at_250_C": {"equation": "O–H* + SiMe₃(NMe₂) → O–SiMe₃* + HNMe₂", "sort": "exchange of its NMe₂ with the face's O–H", "lengths_at_its_top_Å": {"O–H, parting": 1.67, "H–N, forming": 1.04, "Si–O, forming": 1.85}, "barrier_eV": {"r²SCAN+rVV10": 0.76, "rev-vdW-DF2": 0.59, "optB88-vdW": 0.73, "HSE06-D3(BJ)": 0.84, "ωB97M-V": 0.98, "spread": "0.39 eV (51%)"}, "top_eV": {"r²SCAN+rVV10": -0.41, "rev-vdW-DF2": -0.29, "optB88-vdW": -0.45, "HSE06-D3(BJ)": -0.43, "ωB97M-V": -0.33, "spread": "0.16 eV (39%)"}, "reaction_energy_with_the_by_product_in_the_gas_eV": {"r²SCAN+rVV10": -0.96, "rev-vdW-DF2": -0.85, "optB88-vdW": -0.94, "HSE06-D3(BJ)": -1.02, "ωB97M-V": -0.95, "spread": "0.17 eV (18%)"}, "desorption_barrier_of_the_by_product_eV": {"r²SCAN+rVV10": 0.95, "rev-vdW-DF2": 0.84, "optB88-vdW": 1.01, "HSE06-D3(BJ)": 0.97, "ωB97M-V": 0.93, "spread": "0.17 eV (18%)"}, "vibrations": "calculated", "log10_prefactor_per_second_at_250_C": 11.8}, "log10_rate_of_the_fastest_reaction_per_site_per_second": {"r²SCAN+rVV10": [1.0, 0.4, -0.1], "rev-vdW-DF2": [-0.4, -0.8, -1.0], "optB88-vdW": [1.5, 0.7, 0.2], "HSE06-D3(BJ)": [1.0, 0.5, 0.0], "ωB97M-V": [-0.3, -0.4, -0.8], "spread": [1.9, 1.5, 1.2]}, "other_reactions": [{"equation": "SiMe₃(NMe₂) → SiMe₃* + NMe₂*, with further changes of bonds", "doubts": ["Some of these results are doubtful; see the notes after them."], "r²SCAN+rVV10": {"top_eV": 0.26, "reaction_energy_eV": -1.41}, "notes_on_the_results": {"doubts": ["Bonds other than its own changed too, and the energies include that.", "Its reaction energy is that of a lower form of the product, to which no way was calculated."]}}]}}, "inhibitor_layers": {"Cu(111)": {"form": "a layer of SiC₅H₁₄N from SiMe₃(NMe₂), held by C–Cu bonds (SiMe₃(NMe₂) → SiC₅H₁₄N* + ½ H₂)", "height_Å": 6.2, "bonds_to_the_face": {"C–Cu": {"for_each_molecule": 1.5, "mean_Å": 2.17}, "N–Cu": {"for_each_molecule": 0.2, "mean_Å": 2.19}}, "share_of_the_face_hidden_from_above": 0.98, "widest_opening_from_above_Å": 0.5, "widest_opening_with_one_missing_Å": 5.2, "energy_of_adding_the_first_eV": {"r²SCAN+rVV10": -0.1, "rev-vdW-DF2": 0.21, "optB88-vdW": 0.15, "spread": "0.31 eV (310%)"}, "notes_on_the_results": {"doubts": ["By r²SCAN+rVV10 this form wouldn't be taken up in 100 s at 100 Pa and then stay for a second, between 100 and 300 °C, so the layer may not form.", "At 200 °C, with the inhibitor at 100 Pa and what it gives off at 0.1 Pa, this layer's free energy is about 2.2 eV a cell above that of the clean face, by r²SCAN+rVV10 and a lone molecule's thermal terms. So it would fill only with more of the inhibitor, or less of that gas."]}}, "HfO₂": {"height_Å": 3.5, "bonds_to_the_face": {"Si–O": {"for_each_molecule": 1.0, "mean_Å": 1.66}}, "share_of_the_face_hidden_from_above": 0.76, "widest_opening_from_above_Å": 3.5, "widest_opening_with_one_missing_Å": 5.1, "face's_protons_left_in_the_cell": {"O–H": 5}, "energy_of_adding_the_first_eV": {"r²SCAN+rVV10": -1.02, "rev-vdW-DF2": -0.89, "optB88-vdW": -1.01, "HSE06-D3(BJ)": -1.08, "ωB97M-V": -1.03, "spread": "0.19 eV (19%)"}, "loss_by_heat": {"equation": "C₃H₉OSi* + H* → C₃H₁₀OSi", "top_eV": {"r²SCAN+rVV10": 0.8, "rev-vdW-DF2": 0.73, "optB88-vdW": 0.74, "HSE06-D3(BJ)": 0.8, "ωB97M-V": 0.88, "spread": "0.15 eV (19%)"}, "note": "In r²SCAN+rVV10 its top is crossed far faster than this, and the rate is set by the escape of what leaves.", "reaction_energy_with_the_by_product_adsorbed_eV": {"r²SCAN+rVV10": 0.79, "rev-vdW-DF2": 0.72, "optB88-vdW": 0.72, "HSE06-D3(BJ)": 0.78, "ωB97M-V": 0.82, "spread": "0.10 eV (13%)"}, "reaction_energy_with_the_by_product_in_the_gas_eV": {"r²SCAN+rVV10": 2.28, "rev-vdW-DF2": 2.02, "optB88-vdW": 2.25, "HSE06-D3(BJ)": 2.31, "ωB97M-V": 2.36, "spread": "0.34 eV (15%)"}, "vibrations": "calculated", "log10_rate_per_molecule_per_second": {"r²SCAN+rVV10": [-7.8, -2.8, 0.5], "rev-vdW-DF2": [-4.7, -0.3, 2.6], "optB88-vdW": [-7.4, 0.8], "HSE06-D3(BJ)": [-8.2, -3.1, 0.3], "ωB97M-V": [-8.7, -3.6, -0.1]}}, "loss_by_H₂O": {"equation": "C₃H₉OSi* + H₂O → C₃H₁₀OSi + OH*", "top_eV": {"r²SCAN+rVV10": 0.07, "rev-vdW-DF2": 0.14, "optB88-vdW": 0.12, "HSE06-D3(BJ)": 0.21, "ωB97M-V": 0.15, "spread": "0.14 eV"}, "reaction_energy_with_the_by_product_in_the_gas_eV": {"r²SCAN+rVV10": 0.47, "rev-vdW-DF2": 0.45, "optB88-vdW": 0.6, "HSE06-D3(BJ)": 0.62, "ωB97M-V": 0.55, "spread": "0.17 eV (36%)"}, "vibrations": "calculated", "log10_rate_per_molecule_per_second": {"r²SCAN+rVV10": [0.6, 1.0, 1.1], "rev-vdW-DF2": [0.1, 0.3, 0.5], "optB88-vdW": [0.1, 0.5, 0.7], "HSE06-D3(BJ)": [-0.7, -0.3, 0.0], "ωB97M-V": [-0.4, 0.3, 0.5], "spread": [1.3, 1.3, 1.1]}}}}, "precursor_on_a_full_layer": {"Cu(111)": "It wasn't calculated, since this layer isn't shown to stay at any of these temperatures, by any of the methods.", "HfO₂": {"note": "These take the layer as given, though r²SCAN+rVV10 doesn't show it to stay at 350 °C.", "cell": "1.19 nm², with 141 atoms in the slab and its layer, 1×1 k-points and a cutoff of 540 eV", "doubts": ["Some of these results are doubtful; see the notes after them."], "not_searched": ["The clean face's reaction Hf(MeCp)₂Me(OMe) → Hf(MeCp)₂(OMe)* + Me* wasn't searched here."], "whole_molecule": {"held_by": "no bond or hydrogen bond, going by distances", "shortest_distances_Å": {"its H to an inhibitor's H": 2.19}, "height_of_its_Hf_above_the_undisturbed_layer's_highest_heavy_atom_Å": 0.7, "bader_charge_of_the_bound_molecule_e": 0.01, "binding_energy_eV": {"r²SCAN+rVV10": -0.82, "rev-vdW-DF2": -0.67, "optB88-vdW": -1.09, "HSE06-D3(BJ)": -0.93, "ωB97M-V": -1.02, "spread": "0.42 eV (51%)"}, "vibrations": "estimated", "desorption": {"log10_prefactor_per_second_at_250_C": 18.8, "log10_rate_constant_per_second": {"r²SCAN+rVV10": [10.3, 11.9, 13.0], "rev-vdW-DF2": [12.1, "at once", "at once"], "optB88-vdW": [7.1, 9.4, 10.9], "HSE06-D3(BJ)": [9.0, 10.8, 12.1], "ωB97M-V": [7.9, 10.0, 11.4], "spread": [5.0, null, null]}}}, "fastest_reaction_by_r²SCAN+rVV10_at_250_C": {"equation": "O–H* + Hf(MeCp)₂Me(OMe) → O–Hf(MeCp)₂Me* + MeOH", "doubts": ["Some of these results are doubtful; see the notes after them."], "sort": "exchange of its OMe with the face's O–H", "lengths_at_its_top_Å": {"O–H, parting": 1.26, "H–O, forming": 1.14, "Hf–O, forming": 2.27}, "barrier_eV": {"r²SCAN+rVV10": 2.32, "rev-vdW-DF2": 2.29, "optB88-vdW": 2.22, "HSE06-D3(BJ)": 2.36, "ωB97M-V": 2.41, "spread": "0.19 eV (8%)"}, "top_eV": {"r²SCAN+rVV10": 1.5, "rev-vdW-DF2": 1.62, "optB88-vdW": 1.13, "HSE06-D3(BJ)": 1.43, "ωB97M-V": 1.39, "spread": "0.49 eV (33%)"}, "reaction_energy_with_the_by_product_in_the_gas_eV": {"r²SCAN+rVV10": 1.06, "rev-vdW-DF2": 1.06, "optB88-vdW": 0.65, "HSE06-D3(BJ)": 0.85, "ωB97M-V": 0.89, "spread": "0.41 eV (39%)"}, "vibrations": "estimated", "log10_prefactor_per_second_at_250_C": 10.4, "notes_on_the_results": {"doubts": ["Its saddle wasn't followed down to the reactants and the products.", "Its product is a lower form that another search met, perhaps at another place, and no path to that form was searched.", "The search drew one of the face's own O atoms 2.1 Å up, and the energies include that. No barrier to that was calculated.", "The search drew one of the face's own O atoms 2.1 Å up in the products, and the energies include that. No barrier to that was calculated.", "Other bonds changed too, or an inhibitor was pushed up, and the energies include that."]}}, "log10_rate_of_the_fastest_reaction_per_site_per_second": {"r²SCAN+rVV10": [-22.6, -19.2, -16.8], "rev-vdW-DF2": [-24.0, -20.3, -17.8], "optB88-vdW": [-18.3, -15.6, -13.8], "HSE06-D3(BJ)": [-21.8, -18.5, -16.2], "ωB97M-V": [-21.3, -18.1, -15.9], "spread": [5.7, 4.7, 4.0]}, "other_reactions": [{"equation": "O–H* + Hf(MeCp)₂Me(OMe) → O–Hf(MeCp)₂(OMe)* + CH₄", "doubts": ["Some of these results are doubtful; see the notes after them."], "r²SCAN+rVV10": {"top_eV": 1.9, "reaction_energy_with_the_by_product_in_the_gas_eV": -0.43}, "notes_on_the_results": {"doubts": ["The search drew one of the face's own O atoms 2.2 Å up in the products, and the energies include that. No barrier to that was calculated.", "Other bonds changed too, or an inhibitor was pushed up, and the energies include that."]}}, {"equation": "O–[C₃H₉Si]* + Hf(MeCp)₂Me(OMe) → O–Hf(MeCp)₂(OMe)* + [C₃H₉Si]Me, where the inhibitor's group is in square brackets", "doubts": ["Its way in between the inhibitors wasn't followed all the way from the gas, and may have a higher point.", "Some of these results are doubtful; see the notes after them."], "r²SCAN+rVV10": {"top_eV": 2.81, "reaction_energy_with_the_by_product_in_the_gas_eV": -0.43}, "notes_on_the_results": {"doubts": ["Its saddle wasn't followed down to the reactants and the products."]}}], "notes_on_the_results": {"doubts": ["Other bonds changed too, or an inhibitor was pushed up, and the energies include that."]}}}, "precursor_on_a_layer_with_one_molecule_missing": {"Cu(111)": "It wasn't calculated, since this layer isn't shown to stay at any of these temperatures, by any of the methods.", "HfO₂": {"note": "These take the layer as given, though r²SCAN+rVV10 doesn't show it to stay at 350 °C.", "cell": "1.19 nm², with 129 atoms in the slab and its layer, 1×1 k-points and a cutoff of 540 eV", "not_searched": ["The clean face's reaction Hf(MeCp)₂Me(OMe) → Hf(MeCp)₂(OMe)* + Me* wasn't searched here."], "whole_molecule": {"held_by": "no bond or hydrogen bond, going by distances", "shortest_distances_Å": {"its H to the face's O": 2.36}, "height_of_its_Hf_above_the_undisturbed_layer's_highest_heavy_atom_Å": -0.9, "bader_charge_of_the_bound_molecule_e": -0.01, "binding_energy_eV": {"r²SCAN+rVV10": -1.13, "rev-vdW-DF2": -0.95, "optB88-vdW": -1.42, "HSE06-D3(BJ)": -1.38, "ωB97M-V": -1.35, "spread": "0.47 eV (42%)"}, "vibrations": "estimated", "desorption": {"log10_prefactor_per_second_at_250_C": 18.8, "log10_rate_constant_per_second": {"r²SCAN+rVV10": [6.6, 9.0, 10.5], "rev-vdW-DF2": [8.7, 10.7, 11.9], "optB88-vdW": [3.2, 6.2, 8.2], "HSE06-D3(BJ)": [3.6, 6.5, 8.5], "ωB97M-V": [4.0, 6.8, 8.7], "spread": [5.5, 4.5, 3.7]}}}, "log10_rate_of_the_fastest_reaction_per_site_per_second": {"r²SCAN+rVV10": [-9.0, -8.1, -7.5], "rev-vdW-DF2": [-11.5, -10.2, -9.2], "optB88-vdW": [-6.5, -5.3, -5.1], "HSE06-D3(BJ)": [-7.8, -6.7, -6.3], "ωB97M-V": [-9.6, -8.4, -7.7], "spread": [5.0, 4.9, 4.1]}, "other_reactions": [{"equation": "O–H* + Hf(MeCp)₂Me(OMe) → O–Hf(MeCp)₂Me* + MeOH", "doubts": ["Some of these results are doubtful; see the notes after them."], "r²SCAN+rVV10": {"top_eV": 0.42, "reaction_energy_with_the_by_product_in_the_gas_eV": 0.21}, "notes_on_the_results": {"doubts": ["Other bonds changed too, or an inhibitor was pushed up, and the energies include that."]}}, {"equation": "O–[C₃H₉Si]* + Hf(MeCp)₂Me(OMe) → O–Hf(MeCp)₂(OMe)* + [C₃H₉Si]Me, where the inhibitor's group is in square brackets", "doubts": ["Some of these results are doubtful; see the notes after them."], "r²SCAN+rVV10": {"top_eV": 1.88, "reaction_energy_with_the_by_product_in_the_gas_eV": -0.95}, "notes_on_the_results": {"doubts": ["Its saddle wasn't followed down to the reactants and the products."]}}]}}, "comparison": {"about": "These are calculated steps on ideal slabs, and no forecast of whether or where a film grows, even where the methods agree. A rule that we built on such steps called 22 of 50 published cases of selective deposition rightly (44%), where always saying “no selectivity” gets 25. What follows comes from the same states as the rates above. The precursor's uptake is how often an empty site gains it for at least a second. Where the bound molecule stays that long, every collision is assumed to count, less any that a calculated saddle before that state turns back. Otherwise it's the collisions times the chance of its likeliest reaction that leaves its central atom there. It has a range where a product can fall back or carry that atom off, or where the whole molecule, if it ignored its neighbours, would fill most sites but leaves within a second, as the further step that uses that state up takes a second or no time. Where r²SCAN+rVV10 has a by-product leave within that second, its calculated exit is the further step, and gives no range. By our own criterion the inhibitor stays where a lone molecule takes the layer's form within 100 s at 100 Pa, and then can't return to the gas within a second. A form that loses an H to a metal, or an acidic one to a bare metallic nitride's N or a metal's adsorbed O (whose hop to the metal is assumed), stays instead unless it's over 0.2 eV uphill in free energy, with that H adsorbed or gone as H₂ at 0.1 Pa, and always where we lack the H's energy. The layer is then taken to be complete, unless heat removes one of its molecules, or takes one over the top of a scission on a metal (other than a β hydrogen's), within a second, which may only thin it, and the precursor then has no rate. Nor has it where a form that wouldn't last crosses such a top, or loses one of two fragments other than H, sooner than it returns to the gas. Otherwise, where no form stays the surface is taken to be clean, though a few molecules may still break there, and where only another form does, whose layer wasn't calculated, the precursor has no rate. A layer is full by our own cut-off on what a further molecule gains, and a missing molecule's site is as it was before the inhibitor came. Further bonds, cross-links and reactions of a molecule's leftover ligands are left out, and only a few sorts of loss were searched. A form that has given off a by-product is assumed not to return, though on a hydroxylated oxide it might, by taking a neighbouring OH's proton.", "the_inhibitor's_fate": {"Cu(111)": {"r²SCAN+rVV10": ["doesn't stay", "doesn't stay", "doesn't stay"], "rev-vdW-DF2": ["doesn't stay", "doesn't stay", "doesn't stay"], "optB88-vdW": ["doesn't stay", "doesn't stay", "doesn't stay"]}, "HfO₂": {"r²SCAN+rVV10": ["stays", "stays", "thins or decomposes"], "rev-vdW-DF2": ["stays", "stays", "thins or decomposes"], "optB88-vdW": ["stays", "stays", "thins or decomposes"], "HSE06-D3(BJ)": ["stays", "stays", "thins or decomposes"], "ωB97M-V": ["stays", "stays", "stays"]}}, "log10_of_the_precursor's_uptake_on_Cu(111)_over_that_on_HfO₂": {"without the inhibitor": {"r²SCAN+rVV10": ["-5.3 to 1.2", "-3.3 to 1.7", "-2.9 to 1.4"], "rev-vdW-DF2": ["-7.8 to 0.4", "-6.5 to 0.2", "-5.3 to 0.3"], "optB88-vdW": ["-10.3 to -1.0", "-9.7 to -0.9", "-6.5 to -0.9"], "spread": [5.0, 6.4, 3.6]}}, "at_250_C": {"the inhibitor": "By r²SCAN+rVV10, on Cu(111) the inhibitor doesn't stay, and on HfO₂ it stays. On HfO₂ heat removes a better-held molecule of the layer in about 10^3 s (C₃H₉OSi* + H* → C₃H₁₀OSi, +2.3 eV). What that leaves can differ from the calculated gap. On HfO₂ H₂O removes a better-held molecule of the layer in about 10^-1 s (C₃H₉OSi* + H₂O → C₃H₁₀OSi + OH*, +0.5 eV). What that leaves can differ from the calculated gap. On HfO₂ one more molecule would still lower the free energy, by about 0.8 eV, so a real layer is probably denser, and may block better. The film's own surface is like HfO₂, so in this model further doses of the inhibitor would fare on the film as they do there.", "without the inhibitor": "By r²SCAN+rVV10, on Cu(111) the precursor is taken up by reacting (Hf(MeCp)₂Me(OMe) → C₁₄H₁₉HfO* + H*, by C–H scission), at about 10^-2 s⁻¹, or at very roughly 10^3 s⁻¹ if the product of another path (Hf(MeCp)₂Me(OMe) → Hf(MeCp)₂(OMe)* + Me*), which can fall back, is used up at once. On Cu(111) that holds only if the H that it loses doesn't return. On HfO₂ the precursor is taken up by reacting (O–H* + Hf(MeCp)₂Me(OMe) → O–Hf(MeCp)₂Me* + MeOH), at about 10^1 s⁻¹. On HfO₂ that reaction may have an easier way than the one that is given, so the rate may be too low. Its calculated uptake is left undecided between the two by all 3 methods."}}, "run_times": {"about": "Measured hours of all the calculations that this pair draws on, most of which other records share. A card is a GPU.", "programs": ["dft", "dft", "PET-MAD-S 1.6.0", "dft-python", "simple-dftd3 1.7"], "r²SCAN+rVV10": {"core_hours": 2427.46}, "rev-vdW-DF2": {"core_hours": 129.63}, "optB88-vdW": {"core_hours": 118.36}, "HSE06-D3(BJ)": {"core_hours": 19.47, "card_hours": 0.41}, "ωB97M-V": {"core_hours": 55.15, "card_hours": 0.96}, "searches, and other runs": {"core_hours": 709.08, "card_hours": 0.29}}}